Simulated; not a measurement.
{"material": "Nb(110) on ZrO₂(101) (tetragonal zirconia structure)", "family": "metal films on oxides and halides", "design": {"metal": "Nb(110)", "substrate": "t-ZrO2(101)"}, "interface": "Nb(110) on ZrO₂(101) (tetragonal zirconia structure)", "metal_structure": "bcc", "model": "A clean film on a clean face, at 0 K. It is strained to a common cell with at least six of its atoms to a layer, and never to a smaller one or a multiple of that, even where the two lattices match, so it usually meets the face at many different sites. The work of adhesion is the work to part them, or twice the metal's surface energy if that is less. The contact angle follows from it by the Young–Dupré equation.", "method": "r²SCAN+rVV10 with PAW at 450 eV, in the DFT code. The learned potential PET-MAD searched for the face's reconstruction and the film's placing, and DFT relaxed the lowest that it found, with the ceramic's lower half held and the film's outer layers rigid. There is no dipole correction. Each material's crystal and surface energy, and an insulator's band edges, were calculated once beforehand, and aren't among this design's timed runs.", "check_against_measurements": {"summary": "The work of adhesion was compared with published wetting, mostly read at second hand (Harding 1970, Ogino 1973, Li 1992, Gladkikh 2015, and others). Nearly all is of liquid drops, whose works were divided by 0.78, the median ratio of the liquids' measured tensions to the calculated surface energies. On 46 pairs, changes were 0.73 J/m² off, against 0.84 for predicting none, but changes of substrate alone were no better than predicting none, and Fe, Co and Ni on silica came out about 1 J/m² too low. So the least change is supported only for a change of metal. A single contact angle, fitted to all pairs, does better, at 0.60. Pairs that reacted in the laboratory were left out, though some are allowed here, such as Ti on MgO. The angle was not scored, and the height and the barrier are unchecked. Three pairs that were found later, on Y₂O₃ and BaTiO₃, were missed by 0.4 to 0.6 J/m², and leave those figures nearly as they are. Only 16 of the listed crystals were compared, so the rest are unchecked, as are films of Sb, Bi and compounds.", "properties": {"work of adhesion": {"bar": "missed, with an error in a change of 0.73 J/m² where at most 0.45 was allowed, and 73% of signs right where 80% were needed", "least_change_taken_as_resolved": "0.8 J/m²"}}, "failed": {"a work of adhesion's change between two substrates": "an error in a change of 0.68 J/m², against a bar of 0.45 and 0.60 for predicting no change"}}, "work_of_adhesion_J_per_m2": 2.12, "work_to_part_J_per_m2": 2.12, "work_to_part_before_sides_relax_J_per_m2": 3.33, "work_to_part_by_PET_MAD_J_per_m2": 1.79, "contact_angle_degrees": 98, "metal_surface_energy_J_per_m2": 2.48, "ceramic_surface_energy_mean_of_both_faces_J_per_m2": 1.48, "first_layer_above_highest_ceramic_atom_angstrom": 1.38, "first_layer_to_nearest_ceramic_atom": {"Nb–O": {"least_angstrom": 2.12, "mean_angstrom": 2.23}, "Nb–Zr": {"least_angstrom": 2.97, "mean_angstrom": 3.09}}, "area_angstrom2": 68.1, "film_principal_strains": [0.0199, -0.0332], "angle_as_laid_between_film_shortest_in_plane_bond_and_face_shortest_repeat_degrees": 14.1, "k_mesh": [4, 3, 1], "electron_barrier_with_HSE06_edges_eV": 1.38, "ceramic_HSE06_gap_on_its_mesh_eV": 5.71, "barrier_range_over_the_middle_atoms_eV": 0.43, "barrier_definition": "The bulk's HSE06 conduction edge, lined up on the electrostatic potential at the slab's middle atoms, less the slab's r²SCAN+rVV10 Fermi level. The range is the span of those atoms' line-ups. That span is between single sites of a thin, relaxed slab, and isn't the mean's error. In 101 test designs the innermost atoms alone moved the mean by at most about 0.25 eV.", "bulk_HSE06_and_r2SCAN_edges_seconds_on_16_CPUs": 43, "structure_relaxed_by_PET_MAD": {"cell_angstrom": [[-6.321, 3.593, 0.0], [-6.321, -7.187, 0.0], [0.0, 0.0, 27.706]], "elements": ["O", "O", "O", "O", "O", "O", "Zr", "Zr", "Zr", "Zr", "Zr", "Zr", "O", "O", "O", "O", "O", "O", "O", "O", "O", "O", "O", "O", "Zr", "Zr", "Zr", "Zr", "Zr", "Zr", "O", "O", "O", "O", "O", "O", "O", "O", "O", "O", "O", "O", "Zr", "Zr", "Zr", "Zr", "Zr", "Zr", "O", "O", "O", "O", "O", "O", "Nb", "Nb", "Nb", "Nb", "Nb", "Nb", "Nb", "Nb", "Nb", "Nb", "Nb", "Nb", "Nb", "Nb", "Nb", "Nb", "Nb", "Nb", "Nb", "Nb", "Nb", "Nb", "Nb", "Nb", "Nb", "Nb", "Nb", "Nb", "Nb", "Nb", "Nb", "Nb", "Nb", "Nb", "Nb", "Nb"], "positions_angstrom": [[-7.342, -1.609, 5.5], [-7.342, -5.202, 5.5], [-7.342, 1.985, 5.5], [-10.836, -3.549, 5.751], [-4.515, 0.044, 5.751], [-4.515, -3.549, 5.751], [-5.489, -5.314, 6.36], [-5.489, 1.873, 6.36], [-5.489, -1.721, 6.36], [-8.568, -3.668, 6.455], [-2.247, -0.074, 6.455], [-8.568, -0.074, 6.455], [-9.403, -1.803, 7.049], [-9.403, -5.397, 7.049], [-3.082, -1.803, 7.049], [-6.687, -3.484, 7.276], [-0.366, 0.109, 7.276], [-6.687, 0.109, 7.276], [-5.256, -5.293, 8.438], [-5.256, 1.894, 8.438], [-5.256, -1.7, 8.438], [-8.82, -3.594, 8.737], [-2.499, 0.0, 8.737], [-8.82, -0.0, 8.737], [-9.674, -1.797, 9.327], [-3.353, 1.797, 9.327], [-3.353, -1.797, 9.327], [-6.514, -3.594, 9.327], [-0.192, 0.0, 9.327], [-6.514, -0.0, 9.327], [-7.369, -1.86, 10.008], [-7.435, -5.366, 9.969], [-7.364, 1.871, 9.978], [-10.907, -3.551, 10.199], [-4.677, 0.088, 10.266], [-4.598, -3.506, 10.155], [-9.602, -1.712, 11.527], [-9.536, -5.32, 11.498], [-3.204, -1.806, 11.453], [-6.514, -3.729, 11.83], [-0.252, 0.184, 11.762], [-7.251, 0.002, 11.644], [-7.533, -1.881, 12.336], [-7.679, -5.346, 12.305], [-7.528, 1.904, 12.24], [-10.756, -3.597, 12.312], [-4.28, 0.033, 12.345], [-4.39, -3.503, 12.213], [-4.877, -5.526, 13.637], [-5.471, 1.712, 12.726], [-5.393, -1.631, 12.782], [-8.709, -3.54, 13.304], [-2.424, -0.054, 13.268], [-9.259, 0.263, 13.744], [-5.726, 1.618, 14.866], [-8.684, 2.013, 15.052], [-7.941, -0.682, 15.252], [-11.68, 2.316, 14.936], [-10.771, -0.404, 15.213], [-9.997, -3.16, 15.198], [-13.676, 0.026, 15.112], [-12.721, -2.738, 15.095], [-9.284, 4.716, 15.109], [-4.785, 2.766, 17.478], [-7.591, 3.184, 17.46], [-6.889, 0.441, 17.463], [-10.394, 3.596, 17.405], [-9.723, 0.845, 17.521], [-9.024, -1.987, 17.523], [-12.536, 1.223, 17.511], [-11.836, -1.616, 17.512], [-14.615, -1.205, 17.484], [-5.851, 1.603, 19.876], [-8.661, 2.003, 19.876], [-7.958, -0.792, 19.876], [-11.47, 2.402, 19.876], [-10.768, -0.393, 19.876], [-10.065, -3.188, 19.876], [-13.577, 0.006, 19.876], [-12.875, -2.789, 19.876], [-9.363, 4.798, 19.876], [-4.798, 2.801, 22.206], [-7.607, 3.2, 22.206], [-6.905, 0.406, 22.206], [-10.417, 3.6, 22.206], [-9.714, 0.805, 22.206], [-9.012, -1.99, 22.206], [-12.524, 1.204, 22.206], [-11.821, -1.591, 22.206], [-14.631, -1.192, 22.206]]}, "structure_relaxed_by_DFT": {"cell_angstrom": [[-6.321, 3.593, 0.0], [-6.321, -7.187, 0.0], [0.0, 0.0, 27.706]], "elements": ["O", "O", "O", "O", "O", "O", "Zr", "Zr", "Zr", "Zr", "Zr", "Zr", "O", "O", "O", "O", "O", "O", "O", "O", "O", "O", "O", "O", "Zr", "Zr", "Zr", "Zr", "Zr", "Zr", "O", "O", "O", "O", "O", "O", "O", "O", "O", "O", "O", "O", "Zr", "Zr", "Zr", "Zr", "Zr", "Zr", "O", "O", "O", "O", "O", "O", "Nb", "Nb", "Nb", "Nb", "Nb", "Nb", "Nb", "Nb", "Nb", "Nb", "Nb", "Nb", "Nb", "Nb", "Nb", "Nb", "Nb", "Nb", "Nb", "Nb", "Nb", "Nb", "Nb", "Nb", "Nb", "Nb", "Nb", "Nb", "Nb", "Nb", "Nb", "Nb", "Nb", "Nb", "Nb", "Nb"], "positions_angstrom": [[-7.342, -1.609, 5.5], [-7.342, -5.202, 5.5], [-7.342, 1.985, 5.5], [-10.836, -3.549, 5.751], [-4.515, 0.044, 5.751], [-4.515, -3.549, 5.751], [-5.489, -5.314, 6.36], [-5.489, 1.873, 6.36], [-5.489, -1.721, 6.36], [-8.568, -3.668, 6.455], [-2.247, -0.074, 6.455], [-8.568, -0.074, 6.455], [-9.403, -1.803, 7.049], [-9.403, -5.397, 7.049], [-3.082, -1.803, 7.049], [-6.687, -3.484, 7.276], [-0.366, 0.109, 7.276], [-6.687, 0.109, 7.276], [-5.256, -5.293, 8.438], [-5.256, 1.894, 8.438], [-5.256, -1.7, 8.438], [-8.82, -3.594, 8.737], [-2.499, 0.0, 8.737], [-8.82, 0.0, 8.737], [-9.674, -1.797, 9.327], [-3.353, 1.797, 9.327], [-3.353, -1.797, 9.327], [-6.514, -3.594, 9.327], [-0.192, 0.0, 9.327], [-6.514, 0.0, 9.327], [-7.392, -1.856, 9.948], [-7.438, -5.37, 9.897], [-7.378, 1.882, 9.916], [-10.897, -3.628, 10.166], [-4.662, 0.078, 10.253], [-4.594, -3.472, 10.149], [-9.657, -1.775, 11.463], [-9.478, -5.355, 11.509], [-3.162, -1.775, 11.474], [-6.554, -3.701, 11.761], [-0.231, 0.209, 11.721], [-7.318, 0.026, 11.539], [-7.594, -1.809, 12.294], [-7.641, -5.3, 12.358], [-7.473, 1.939, 12.234], [-10.742, -3.651, 12.259], [-4.175, 0.016, 12.364], [-4.362, -3.401, 12.242], [-4.924, -5.755, 13.658], [-5.474, 1.627, 12.607], [-5.44, -1.584, 12.641], [-8.7, -3.49, 13.265], [-2.28, -0.068, 13.342], [-9.164, -0.175, 13.638], [-5.71, 1.435, 14.8], [-8.721, 1.827, 14.986], [-7.926, -0.843, 15.221], [-11.647, 2.148, 14.824], [-10.821, -0.595, 15.102], [-10.052, -3.421, 15.137], [-13.667, -0.105, 15.081], [-12.812, -2.943, 15.049], [-9.341, 4.591, 15.15], [-4.822, 2.61, 17.418], [-7.628, 3.012, 17.392], [-6.873, 0.261, 17.409], [-10.423, 3.418, 17.368], [-9.733, 0.657, 17.416], [-9.017, -2.159, 17.434], [-12.543, 1.032, 17.422], [-11.843, -1.772, 17.42], [-14.639, -1.372, 17.434], [-5.856, 1.434, 19.748], [-8.666, 1.834, 19.748], [-7.963, -0.961, 19.748], [-11.475, 2.233, 19.748], [-10.773, -0.562, 19.748], [-10.07, -3.357, 19.748], [-13.582, -0.163, 19.748], [-12.88, -2.958, 19.748], [-9.368, 4.628, 19.748], [-4.803, 2.632, 22.078], [-7.612, 3.031, 22.078], [-6.91, 0.236, 22.078], [-10.422, 3.431, 22.078], [-9.719, 0.636, 22.078], [-9.017, -2.159, 22.078], [-12.529, 1.035, 22.078], [-11.826, -1.76, 22.078], [-14.636, -1.361, 22.078]]}, "notes_on_the_results": {"warnings": ["The ceramic's highest atom, from which the height is taken, is one O that stands 0.51 Å higher than the top of the bare face. It needn't have risen alone."]}, "run_times": ["search of a film's placings with PET-MAD (90 atoms): 118 s on 16 vCPUs (AMD EPYC).", "r²SCAN+rVV10 relaxation of a slab, 5 runs (36 to 90 atoms): 63 to 401 s each on 16 vCPUs (AMD EPYC, Intel Xeon).", "r²SCAN+rVV10 levels of a slab (90 atoms): 66 s on 16 vCPUs (AMD EPYC)."]}